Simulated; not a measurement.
{"formula": "Ga2GeBr6Cl2", "space_group": "P-3", "property": "spin–orbit splittings at the band edges", "method": {"name": "r²SCAN with spin–orbit coupling", "program": "dft", "known_error": "In our tests on 11 semiconductors with no atom heavier than tellurium, r²SCAN's split-off energies were typically 5% under the measured ones (in Carrier and Wei, arXiv:cond-mat/0403409), while its gaps are usually too narrow, and its spin splittings have had only one test against measurement (Sakano et al., arXiv:1205.3005)."}, "notes": ["The bands, and so the gap, were made self-consistent with spin–orbit coupling, with no atom moved.", "The crystal has an inversion, which with time reversal keeps every level twofold, so no band's spins are split.", "Coordinates of k are in the reciprocal axes of the conventional cell.", "The remaining notes are on the crystal's structure and ground state.", "The gap of a halide in r²SCAN+rVV10 is typically 25 to 35% too narrow, by our tests."], "values": {"r²SCAN_gap_without_the_coupling_eV": 3.06, "r²SCAN_gap_with_the_coupling_eV": 3.03, "valence_top_at": "near k = (0.24, −0.14, 0.44)", "conduction_bottom_at": "A", "valence_spin_splitting_meV": 0, "valence_spin_splitting_coefficient_α_eV_Å": 0, "conduction_spin_splitting_meV": 0, "conduction_spin_splitting_coefficient_α_eV_Å": 0}, "structure": {"cell": {"a": 6.652, "c": 9.279}, "sites": [["Ga", "2d", "1/3", "2/3", 0.2659], ["Ge", "1a", 0, 0, 0], ["Br", "6g", -0.0069, 0.3388, 0.1773], ["Cl", "2d", "1/3", "2/3", 0.4949]], "relaxed_in": "r²SCAN+rVV10", "starting_structure": "a calculated one from the Alexandria database"}, "ground_state": {"method": "r²SCAN+rVV10", "program": "dft", "energy_above_hull_meV_per_atom": 38, "magnetic_order": "none"}, "notes_on_the_results": {"notes": ["Without the coupling, neither edge is a threefold level that lies clear of the other bands, so no split-off energy is given."]}, "run_times": {"this_property": ["r²SCAN single point, 2 runs (11 atoms): 8 s (24 k-points) and 16 s (150 k-points) on 4 vCPUs (Intel Xeon).", "r²SCAN single point with band energies, 3 runs (11 atoms, 24 k-points): from 9 s (bands at 15 k-points) to 17 s (bands at 39 k-points) on 4 vCPUs (Intel Xeon), summing to 39 s.", "r²SCAN+SOC single point with band energies (11 atoms, 24 k-points, with a search for the band edges over many further k-points): 21 s on 16 vCPUs (Intel Xeon).", "Together these used 9.8 vCPU-minutes."]}}